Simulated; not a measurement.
{"formula": "Ca3Pt3Cu", "space_group": "Cmcm", "property": "optical response and colour of a metal", "method": {"name": "r²SCAN", "program": "dft", "known_error": "In our tests on 21 metals, its reflectance near 633 nm missed the measured one by 4 percentage points in the median, but by 19 to 28 in copper, TiN and AuAl₂, and in an earlier test by 38 in VN."}, "notes": ["The spectrum is that of independent particles, without local fields or spin–orbit coupling. The free electrons' damping isn't calculated, but taken as 0.1 eV. The transitions between bands are smeared by 0.1 eV, and their lifetimes, which would smooth peaks and dips, are left out.", "A reflectance is a flat surface's at normal incidence, and the colour is that of its mirror reflection in daylight. They and ε are means over polarisations. The film is free-standing and has that mean ε, and the sunlight is AM1.5G. The sphere is far smaller than the wavelength, and a value for a range is a mean over photon energy.", "The lowest plasmon is taken as the first energy at which ε₁ rises through zero with an ε₂ under 2, or under 5 if that zero is sharp. The strongest peak of energy loss can lie far higher. Over 8 eV ε₁ often grazes zero, so the plasmon can be many eV wide, and another zero could have counted. Its energy hasn't been tested against measurement."], "structure": {"cell": {"a": 4.238, "b": 10.216, "c": 13.78}, "sites": [["Ca", "4c", 0, 0.0035, 0.25], ["Ca", "8f", 0, 0.2862, 0.103], ["Pt", "4c", 0, 0.71, 0.25], ["Pt", "8f", 0, 0.4231, 0.584], ["Cu", "4a", 0, 0, 0]], "relaxed_in": "r²SCAN", "starting_structure": "a calculated one from the Alexandria database"}, "values": {"unscreened_plasma_energy_of_free_electrons_eV": 3.67, "least_unscreened_plasma_energy_over_polarisations_eV": 3.33, "polarisation_of_plasmon_and_onset": "along c", "lowest_plasmon_eV": 9.06, "interband_onset_eV": null, "reflectance_percent": {"450 nm": 43, "550 nm": 44, "633 nm": 50, "650 nm": 51}, "permittivity_at_633_nm": {"ε1": -2.1, "ε2": 13}, "interband_ε2": {"0.5 eV": 30, "0.75 eV": 27, "1 eV": 27, "1.25 eV": 20, "1.5 eV": 17, "2 eV": 12, "3 eV": 9.2, "5 eV": 6.2}, "plasmonic_quality_−ε1/ε2_at_633_nm": 0.16, "colour_CIELAB": {"L*": 73, "a*": 5, "b*": 3, "C*": 6}, "sunlight_absorbed_by_an_opaque_piece_percent": 47, "daylight_through_a_10_nm_film_percent": 39, "width_of_hyperbolic_range_eV": 0.0, "absorption_of_a_small_sphere_in_water_um2_per_um3": {"400 to 700 nm": 22, "700 to 1350 nm": 7.2}, "mean_interband_ε2_from_800_to_2500_nm": 24}, "ground_state": {"method": "r²SCAN", "program": "dft", "energy_above_hull_meV_per_atom": 17, "magnetic_order": "none"}, "notes_on_the_results": {"notes": ["The free electrons' plasma energy is 3.67 eV (3.4 along a, 3.3 along b and 4.2 along c). The plasmon is given for light polarised along c, where the crystal conducts best. That polarisation's ε₁ first rises through zero at 7.64 eV, but with an ε₂ of 2.3 that is too damped to count as a plasmon. With such a loss a zero counts only if its width is under a fifth of its energy, and this one's width is more than that energy. The lowest zero that is sharp, or has little loss, is the plasmon at 9.06 eV.", "For light polarised along c, the ε₂ of the transitions between bands is already over 1 at 0.3 eV, the lowest energy that is looked at, so no onset is given. A clear window, in which it stays under 1 just above the plasmon, is looked for only where the plasmon lies under 5 eV.", "At 633 nm, by axis, ε is −4.5 + 9.9i along a, 3.4 + 10i along b and −5.0 + 18i along c. Depending on the polarisation, it reflects 54% along a, 38% along b and 58% along c, a contrast of 20 points.", "The absorption of a small sphere of it in water has no strong, clear peak between 0.5 and 5 eV, but rises to 80 μm² per μm³ by 5 eV. The sphere's plasmon needs ε₁ near −3.5 and a small ε₂.", "From 0.71 eV to 4.87 eV, ε₁ is negative for one polarisation and positive for another, and that is the widest of several such stretches. But to count as hyperbolic it has to be larger in size than ε₂ in both, and no such range is 0.05 eV wide. Within that stretch it comes nearest at 4.58 eV, where ε is −0.22 + 5.6i along a, 2.9 + 8.0i along b and −2.3 + 6.3i along c."]}, "run_times": {"this_property": ["r²SCAN single point with independent-particle optics (14 atoms, 240 k-points, 120-point k-mesh for the optics, 249 bands, k·p interpolation between the k-points): 4.0 min on 4 vCPUs (AMD EPYC)."]}}